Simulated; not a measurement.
{"material": "amorphous SiO₂/largely crystalline HfO₂ with an oxide layer of 75% Li and 25% Pb", "family": "dipole layers between amorphous silica and largely crystalline hafnia", "design": {"dopant": "Li", "codopant": "Pb", "share": 25}, "added_cations_1e14_per_cm2": {"Li": 5.44, "Pb": 1.81}, "method": "Learned potentials made this structure. NEP89 quenched the two films, and PET-MAD relaxed them, and then, with every mass set to 25 u, melted the middle of the stack at 5000 K, held it at 3200 K for 4.5 ps, cooled it to 1400 K in 9 ps and then to 100 K, and relaxed it. r²SCAN at 500 eV (PAW, Γ point, dipole correction) then relaxed it for up to 12 steps, towards 0.12 eV/Å. Atoms tagged 0 stayed where the potentials put them, and those tagged 2 moved as one body. The undoped stacks' and crystalline oxides' values were calculated beforehand in the DFT code, with the same PAW files. A threshold shift is the vacuum step of a blank, which is the same stack with a layer of HfO₂, less this stack's.", "check_against_measurements": "This method missed its check: for six elements, differences between mean shifts were 0.32 V off, where 0.25 was allowed and predicting no change gives 0.44. That supports a large change's direction, and not its size. The other quantities are unchecked. No measured shift was compared for Li. No measured shift was compared for Pb.", "limits": "There is no silicon channel, gate metal or fixed charge, and the layer was put at the interface by hand. The potentials have no explicit long-range electrostatics. PET-MAD's energies favour large dipoles more than r²SCAN's do, so it probably exaggerates differences between layers. The slab's free faces can set its gap. The melt's height is fixed by an assumed volume for each oxide, which the added thickness mostly repeats.", "note": "This is one small glass. Its step scatters from glass to glass by 0.6 to 1.2 V, depending on the layer, so only the mean of many is a prediction. A state's shares are as the DFT code divides it among the atoms, and another division would give other shares.", "zero_of_the_shifts": "The blank only adds HfO₂ to HfO₂, which should shift nothing, yet its vacuum step lies 0.26 ± 0.05 V from that of the stack with no layer, for an unknown cause. So the zero of these shifts is unsure by about that much, and those from the blank were mostly more negative than the measured ones.", "threshold_shift_of_all_cells_V": {"mean": -0.996, "standard_error": 0.079, "cells": 126, "mean_from_the_stack_with_no_layer": -0.726}, "r2SCAN": {"vacuum_step_hafnia_less_silica_eV": 0.098, "slab_gap_eV": 3.819, "highest_filled_state_shares": {"O": 0.95, "Si": 0.0, "Hf": 0.05, "Li": 0.0, "Pb": 0.0}, "lowest_empty_state_shares": {"O": 0.57, "Si": 0.2, "Hf": 0.03, "Li": 0.04, "Pb": 0.16}, "threshold_shift_V": -1.45, "largest_force_left_eV_per_angstrom": 0.075, "dopants": {"Li": {"effective_coordination_number": 2.96, "oxygen_bond_angstrom": 1.923, "share_of_its_oxygens_on_Si": 0.29, "share_of_its_oxygens_on_Hf": 0.76}, "Pb": {"effective_coordination_number": 3.98, "oxygen_bond_angstrom": 2.418, "share_of_its_oxygens_on_Si": 0.62, "share_of_its_oxygens_on_Hf": 0.5}}, "Si_O_Si_bridges": 45, "oxygens_on_one_Si": 6, "O_O_bonds": 0}, "structure_from_the_learned_potentials": {"cell_angstrom": [10.5, 10.5, 28.0], "elements": "O O O O Si O O Si O Si O Si O O O O O Si Si O O Si Si Si O Si O O O Si O O O Si Si O O O Si O Si O O Si O Si O O Si O O O O O Si O O O O O O Si O Si Si O O O Si O O Si O O Hf O O O O O Hf O Hf Hf O O O Hf Hf O Hf Hf O O Hf Hf O O O O O O O O O Hf O O Hf Hf O O O O O O O Hf O O O Hf Hf Hf O Hf Hf O O O Hf O O O Hf O O O Hf O Hf O Hf O Li Li Li O Li O Pb O Li O Li Pb O", "tags": "1110101011001110101010100111111101010000011100000000000110011100111100011122121222121121222221111111221212212122121121211121112222122112211121221111111111111", "positions_angstrom": [[7.617, 4.125, 10.95], [7.915, 8.208, 9.81], [9.07, 2.223, 12.458], [5.884, 2.443, 5.533], [1.868, 1.548, 11.725], [0.564, 1.267, 5.448], [4.738, 3.632, 10.747], [8.22, 1.629, 8.333], [8.825, 5.88, 9.138], [4.142, 5.146, 10.379], [4.979, 0.571, 7.299], [3.121, 4.092, 7.716], [7.179, 8.406, 12.334], [0.88, 9.358, 9.808], [1.716, 8.1, 12.047], [8.508, 2.124, 5.294], [9.681, 8.954, 11.723], [9.2, 8.319, 5.91], [1.659, 8.129, 9.053], [8.0, 7.351, 5.304], [5.625, 1.017, 9.919], [5.835, 0.018, 8.552], [8.371, 8.033, 11.352], [1.862, 1.843, 8.81], [3.276, 1.653, 5.664], [4.578, 7.705, 9.074], [8.553, 1.872, 9.871], [3.237, 4.934, 9.067], [0.758, 5.776, 12.535], [1.693, 6.513, 11.498], [9.959, 4.08, 10.803], [1.195, 6.776, 9.906], [7.012, 6.582, 7.581], [8.794, 5.232, 10.598], [3.934, 6.487, 6.203], [3.191, 8.348, 9.593], [9.583, 1.3, 7.53], [5.411, 6.386, 5.509], [4.66, 1.943, 6.483], [0.157, 7.94, 5.261], [6.974, 6.236, 5.98], [1.172, 0.127, 12.21], [3.375, 1.86, 9.303], [8.765, 2.915, 11.071], [1.915, 0.639, 7.719], [9.534, 1.0, 5.926], [1.792, 3.168, 7.848], [2.84, 7.321, 5.344], [8.152, 7.243, 8.542], [7.395, 0.229, 8.145], [2.162, 9.77, 5.458], [4.149, 7.168, 7.645], [7.429, 4.682, 5.662], [3.195, 5.057, 6.428], [1.643, 8.293, 5.841], [8.552, 9.705, 14.128], [5.126, 6.437, 9.987], [9.048, 9.944, 5.659], [7.467, 2.858, 7.575], [8.746, 6.475, 11.637], [3.562, 1.334, 11.688], [7.166, 8.87, 13.92], [4.41, 3.12, 7.572], [1.981, 0.748, 6.073], [4.446, 2.029, 10.439], [1.123, 1.774, 10.255], [5.576, 8.973, 8.922], [1.681, 2.713, 12.78], [7.337, 3.072, 5.967], [9.196, 7.953, 7.513], [1.437, 8.235, 7.438], [0.762, 9.255, 11.419], [1.707, 0.6, 17.551], [7.429, 8.586, 19.048], [2.211, 0.554, 22.311], [0.458, 6.953, 22.735], [6.914, 0.939, 15.93], [2.214, 9.801, 20.727], [5.916, 8.887, 16.974], [5.712, 9.808, 20.723], [9.21, 0.556, 22.309], [5.711, 7.282, 20.924], [9.052, 9.936, 18.645], [5.711, 0.558, 22.308], [7.519, 5.888, 18.575], [9.2, 3.442, 16.972], [5.711, 2.031, 20.918], [7.531, 2.212, 17.374], [7.462, 8.395, 21.207], [7.462, 4.513, 22.68], [5.71, 5.808, 22.312], [0.462, 3.141, 21.209], [3.962, 4.512, 22.684], [0.449, 3.287, 19.04], [7.438, 7.347, 17.1], [0.555, 2.279, 17.178], [3.496, 9.076, 16.16], [4.053, 8.708, 19.017], [3.971, 5.937, 18.793], [2.205, 6.671, 17.132], [0.461, 4.511, 22.68], [9.212, 7.276, 20.914], [2.104, 3.595, 16.954], [7.464, 6.955, 22.734], [5.753, 9.65, 14.014], [7.462, 3.145, 21.206], [2.211, 7.274, 20.921], [9.44, 0.943, 17.399], [3.96, 8.393, 21.211], [9.223, 4.758, 18.55], [7.461, 9.763, 22.682], [0.46, 9.76, 22.678], [7.55, 3.418, 19.108], [2.211, 2.024, 20.919], [7.352, 0.699, 18.781], [4.702, 0.73, 17.646], [3.959, 6.954, 22.739], [5.69, 4.752, 18.545], [9.212, 2.027, 20.919], [8.958, 8.798, 17.015], [3.936, 3.475, 19.101], [2.278, 4.8, 18.574], [3.96, 3.144, 21.209], [4.052, 7.485, 17.393], [9.318, 6.308, 16.772], [0.362, 7.468, 17.443], [2.21, 5.804, 22.312], [5.71, 4.56, 20.725], [3.96, 1.704, 22.735], [3.962, 9.762, 22.684], [5.12, 10.488, 15.783], [7.46, 1.705, 22.732], [9.208, 9.804, 20.724], [3.527, 0.782, 14.766], [5.751, 9.965, 18.716], [9.212, 4.554, 20.723], [0.461, 1.702, 22.738], [5.631, 6.296, 16.962], [1.911, 10.327, 15.767], [0.315, 8.758, 18.98], [9.211, 5.807, 22.306], [0.834, 1.522, 15.258], [0.462, 8.39, 21.206], [2.213, 4.553, 20.728], [2.448, 2.339, 14.534], [2.403, 10.065, 18.928], [4.085, 2.488, 17.562], [0.434, 5.869, 18.779], [9.362, 0.548, 13.154], [0.752, 8.684, 15.715], [9.8, 7.526, 14.373], [7.362, 7.604, 14.947], [8.654, 10.414, 15.847], [3.154, 5.759, 11.508], [4.31, 0.084, 13.072], [10.475, 3.89, 13.537], [5.886, 3.374, 17.123]]}, "structure_after_r2SCAN": {"cell_angstrom": [10.5, 10.5, 28.0], "elements": "O O O O Si O O Si O Si O Si O O O O O Si Si O O Si Si Si O Si O O O Si O O O Si Si O O O Si O Si O O Si O Si O O Si O O O O O Si O O O O O O Si O Si Si O O O Si O O Si O O Hf O O O O O Hf O Hf Hf O O O Hf Hf O Hf Hf O O Hf Hf O O O O O O O O O Hf O O Hf Hf O O O O O O O Hf O O O Hf Hf Hf O Hf Hf O O O Hf O O O Hf O O O Hf O Hf O Hf O Li Li Li O Li O Pb O Li O Li Pb O", "tags": "1110101011001110101010100111111101010000011100000000000110011100111100011122121222121121222221111111221212212122121121211121112222122112211121221111111111111", "positions_angstrom": [[7.573, 4.166, 10.962], [7.877, 8.204, 9.824], [9.014, 2.252, 12.442], [5.884, 2.443, 5.533], [1.814, 1.573, 11.712], [0.564, 1.267, 5.448], [4.703, 3.635, 10.756], [8.22, 1.629, 8.333], [8.823, 5.9, 9.16], [4.11, 5.156, 10.393], [4.979, 0.571, 7.299], [3.121, 4.092, 7.716], [7.156, 8.56, 12.416], [0.845, 9.36, 9.8], [1.658, 8.103, 12.027], [8.508, 2.124, 5.294], [9.62, 9.023, 11.716], [9.2, 8.319, 5.91], [1.638, 8.133, 9.06], [8.0, 7.351, 5.304], [5.607, 1.018, 9.917], [5.835, 0.018, 8.552], [8.296, 8.091, 11.397], [1.862, 1.843, 8.81], [3.276, 1.653, 5.664], [4.556, 7.713, 9.081], [8.523, 1.902, 9.868], [3.233, 4.934, 9.063], [0.693, 5.754, 12.51], [1.634, 6.505, 11.505], [9.913, 4.113, 10.78], [1.181, 6.776, 9.889], [7.012, 6.582, 7.581], [8.758, 5.279, 10.636], [3.934, 6.487, 6.203], [3.173, 8.373, 9.58], [9.583, 1.3, 7.53], [5.411, 6.386, 5.509], [4.66, 1.943, 6.483], [0.157, 7.94, 5.261], [6.974, 6.236, 5.98], [1.114, 0.151, 12.197], [3.373, 1.857, 9.293], [8.725, 2.962, 11.064], [1.915, 0.639, 7.719], [9.534, 1.0, 5.926], [1.792, 3.168, 7.848], [2.84, 7.321, 5.344], [8.152, 7.243, 8.542], [7.395, 0.229, 8.145], [2.162, 9.77, 5.458], [4.149, 7.168, 7.645], [7.429, 4.682, 5.662], [3.195, 5.057, 6.428], [1.643, 8.293, 5.841], [8.508, 9.992, 14.171], [5.096, 6.449, 9.996], [9.048, 9.944, 5.659], [7.467, 2.858, 7.575], [8.645, 6.524, 11.669], [3.508, 1.348, 11.68], [7.124, 9.158, 13.979], [4.41, 3.12, 7.572], [1.981, 0.748, 6.073], [4.423, 2.028, 10.448], [1.096, 1.774, 10.228], [5.561, 8.976, 8.907], [1.602, 2.762, 12.719], [7.337, 3.072, 5.967], [9.196, 7.953, 7.513], [1.437, 8.235, 7.438], [0.714, 9.263, 11.416], [1.671, 1.16, 17.666], [7.33, 9.166, 19.192], [2.128, 1.149, 22.456], [0.375, 7.548, 22.88], [6.897, 1.478, 15.981], [2.131, 10.396, 20.872], [5.867, 9.424, 17.094], [5.629, 10.403, 20.868], [9.127, 1.15, 22.454], [5.628, 7.876, 21.069], [8.963, 10.505, 18.775], [5.628, 1.153, 22.453], [7.485, 6.448, 18.694], [9.144, 3.991, 17.089], [5.628, 2.626, 21.063], [7.466, 2.759, 17.475], [7.379, 8.99, 21.352], [7.379, 5.108, 22.825], [5.628, 6.403, 22.457], [0.38, 3.736, 21.354], [3.879, 5.107, 22.829], [0.353, 3.853, 19.178], [7.365, 7.876, 17.241], [0.522, 2.844, 17.312], [3.428, 9.602, 16.306], [3.969, 9.292, 19.146], [3.904, 6.516, 18.968], [2.127, 7.228, 17.31], [0.378, 5.106, 22.826], [9.129, 7.871, 21.06], [2.027, 4.195, 17.14], [7.381, 7.55, 22.879], [5.742, 9.989, 14.097], [7.379, 3.74, 21.352], [2.128, 7.869, 21.066], [9.401, 1.494, 17.525], [3.877, 8.988, 21.356], [9.163, 5.279, 18.705], [7.378, 10.358, 22.827], [0.377, 10.355, 22.823], [7.486, 3.973, 19.232], [2.128, 2.619, 21.065], [7.271, 1.266, 18.877], [4.69, 1.273, 17.675], [3.876, 7.548, 22.884], [5.617, 5.302, 18.686], [9.129, 2.622, 21.065], [8.859, 9.35, 17.158], [3.875, 4.048, 19.232], [2.203, 5.398, 18.738], [3.878, 3.739, 21.354], [3.978, 8.031, 17.554], [9.286, 6.881, 16.843], [0.294, 8.041, 17.608], [2.128, 6.399, 22.458], [5.628, 5.154, 20.87], [3.878, 2.299, 22.88], [3.88, 10.357, 22.829], [5.13, 10.975, 15.862], [7.377, 2.3, 22.878], [9.126, 10.399, 20.869], [3.512, 1.176, 14.786], [5.67, 10.523, 18.848], [9.129, 5.148, 20.868], [0.378, 2.297, 22.884], [5.554, 6.838, 17.128], [1.878, 10.85, 15.899], [0.258, 9.37, 19.108], [9.128, 6.402, 22.452], [0.872, 2.126, 15.364], [0.379, 8.985, 21.351], [2.13, 5.148, 20.873], [2.512, 2.685, 14.394], [2.218, 10.528, 19.062], [4.032, 3.042, 17.688], [0.33, 6.459, 18.941], [9.314, 0.51, 12.887], [0.676, 9.231, 15.857], [9.734, 7.841, 14.614], [7.311, 7.952, 15.074], [8.598, 10.916, 15.873], [3.116, 5.776, 11.503], [4.239, 0.28, 13.195], [10.368, 3.884, 13.624], [5.831, 3.93, 17.256]]}, "run_times": ["melt and quench of 2 cells with the learned potential PET-MAD, 64 runs (157 atoms): 3,296 to 5,521 s each on 4 vCPUs (AMD EPYC, Intel Xeon).", "r²SCAN relaxation, 126 runs (157 atoms): 100 to 691 s each on 16 vCPUs (AMD EPYC, Intel Xeon).", "HSE06 single point, 4 runs (157 atoms): 333 to 671 s each on 16 vCPUs (AMD EPYC, Intel Xeon)."]}